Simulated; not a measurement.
{"formula": "Hg7InS6Cl5", "space_group": "P-1", "property": "spin–orbit splittings at the band edges", "method": {"name": "r²SCAN with spin–orbit coupling", "program": "dft", "known_error": "In our tests on 11 semiconductors with no atom heavier than tellurium, r²SCAN's split-off energies were typically 5% under the measured ones (in Carrier and Wei, arXiv:cond-mat/0403409), while its gaps are usually too narrow, and its spin splittings have had only one test against measurement (Sakano et al., arXiv:1205.3005)."}, "notes": ["The bands, and so the gap, were made self-consistent with spin–orbit coupling, with no atom moved.", "The crystal has an inversion, which with time reversal keeps every level twofold, so no band's spins are split.", "Coordinates of k are in the reciprocal axes of the conventional cell.", "The remaining notes are on the crystal's structure and ground state.", "The gap in r²SCAN+rVV10 is typically 20 to 30% too narrow, by our tests."], "values": {"r²SCAN_gap_without_the_coupling_eV": 1.89, "r²SCAN_gap_with_the_coupling_eV": 1.9, "valence_top_at": "zone-boundary point k = (0, 0.5, −0.5)", "conduction_bottom_at": "Γ", "valence_spin_splitting_meV": 0, "valence_spin_splitting_coefficient_α_eV_Å": 0, "conduction_spin_splitting_meV": 0, "conduction_spin_splitting_coefficient_α_eV_Å": 0}, "measured": ["Measured on Hg7InS6Cl5 (triclinic): band gap 2.54 eV."], "structure": {"cell": {"a": 7.41, "b": 10.382, "c": 13.747, "alpha": 108.74, "beta": 104.99, "gamma": 93.9}, "sites": [["Hg", "1a", 0, 0, 0], ["Hg", "1h", 0.5, 0.5, 0.5], ["Hg", "2i", 0.0277, 0.3893, 0.663], ["Hg", "2i", 0.2147, 0.368, 0.9444], ["Hg", "2i", 0.2887, 0.1239, 0.5617], ["Hg", "2i", 0.3125, 0.7139, 0.9404], ["Hg", "2i", 0.3703, 0.9571, 0.23], ["Hg", "2i", 0.3762, 0.4589, 0.2306], ["In", "2i", 0.1185, 0.8624, 0.6763], ["S", "2i", 0.0432, 0.4995, 0.8512], ["S", "2i", 0.1292, 0.2899, 0.5064], ["S", "2i", 0.1307, 0.8324, 0.0657], ["S", "2i", 0.3609, 0.6249, 0.3924], ["S", "2i", 0.3672, 0.2696, 0.0732], ["S", "2i", 0.396, 0.9311, 0.6015], ["Cl", "2i", 0.0261, 0.9215, 0.3282], ["Cl", "2i", 0.1372, 0.2059, 0.2489], ["Cl", "2i", 0.2611, 0.6454, 0.6687], ["Cl", "2i", 0.3226, 0.9748, 0.8674], ["Cl", "2i", 0.4829, 0.3191, 0.8301]], "relaxed_in": "r²SCAN+rVV10", "starting_structure": "a measured one from the Crystallography Open Database"}, "ground_state": {"method": "r²SCAN+rVV10", "program": "dft", "energy_above_hull_meV_per_atom": 0, "magnetic_order": "none"}, "notes_on_the_results": {"notes": ["Without the coupling, neither edge is a threefold level that lies clear of the other bands, so no split-off energy is given."]}, "run_times": {"this_property": ["r²SCAN single point, 2 runs (38 atoms): 30 s (12 k-points) and 31 s (54 k-points) on 16 vCPUs.", "r²SCAN single point with band energies, 2 runs (38 atoms, 12 k-points): 30 s (bands at 29 k-points) and 68 s (bands at 74 k-points) on 16 vCPUs (AMD EPYC).", "r²SCAN+SOC single point with band energies (38 atoms, 12 k-points, with a search for the band edges over many further k-points): 56 s on 16 vCPUs (AMD EPYC).", "Together these used 57 vCPU-minutes."]}}